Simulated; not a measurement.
{"formula": "Mg(XeF2)2(AsF6)2", "space_group": "Pbam", "property": "refractive index and optical absorption", "method": {"name": "r²SCAN+rVV10 by independent particles, moved to HSE06's gap, without excitons, local fields, phonons or spin–orbit coupling", "program": "dft", "known_error": "In our tests on 54 crystals with direct gaps over 1.2 eV, it missed the refractive index measured below the gap by 3% on average, while Abbe numbers were about a quarter too high, and absorption near the edge was often only half the measured."}, "notes": ["Local fields would lower the index and the absorption most for light polarised perpendicular to its chains. If p, d or f levels of Xe form a band edge, spin–orbit coupling mixes them, which can brighten a weak or forbidden transition, though not one that parity forbids, and can shrink the spread between polarisations.", "The onsets rest on HSE06's gap, which is too narrow in such halides, and leave out excitons, which lower a real edge and so take back part of that error. In our tests on five, that gap lay from 1.5 eV under the measured edge of absorption to 0.3 above it.", "The remaining notes are on the crystal's structure and ground state.", "The gap of a halide in r²SCAN+rVV10 is typically 25 to 35% too narrow, by our tests.", "With spin–orbit coupling a gap in r²SCAN+rVV10 is usually too narrow, so it needn't be nearer the real one than the gap without."], "caution": "Some of these results are doubtful; see the notes after them.", "values": {"refractive_index_at_long_wavelengths": 1.49, "electronic_permittivity": 2.23, "refractive_index_at_589_nm": 1.51, "refractive_index_at_589_nm_by_polarisation": {"along a": 1.6, "along b": 1.5, "along c": 1.42}, "birefringence_at_long_wavelengths": 0.166, "birefringence_at_589_nm": 0.179, "abbe_number": 51, "onset_of_direct_absorption_at_1_per_μm_eV": 5.21, "onset_above_band_gap_eV": 0.05, "onset_of_direct_absorption_at_10_per_μm_eV": 6.96, "direct_absorption_at_589_nm_per_μm": 0, "efficiency_of_an_ideal_solar_cell_0.5_μm_thick_by_direct_absorption_percent": 0.0}, "structure": {"cell": {"a": 9.13, "b": 13.553, "c": 5.37}, "sites": [["Mg", "2a", 0, 0, 0], ["As", "4h", 0.2328, 0.075, 0.5], ["Xe", "4g", 0.1362, 0.3362, 0], ["F", "4g", -0.0419, 0.2569, 0], ["F", "4g", 0.1731, 0.9198, 0], ["F", "4h", 0.2421, 0.2013, 0.5], ["F", "4h", 0.2945, 0.4494, 0.5], ["F", "8i", 0.0909, 0.0851, 0.2694], ["F", "8i", 0.1388, 0.5657, 0.2681]], "relaxed_in": "r²SCAN+rVV10", "starting_structure": "a measured one from the Crystallography Open Database"}, "ground_state": {"method": "r²SCAN+rVV10", "program": "dft", "energy_above_hull_meV_per_atom": 0, "magnetic_order": "none"}, "notes_on_the_results": {"notes": ["Every transition is moved up by 1.29 eV, which makes the least direct gap 5.19 eV, as in HSE06. The band gap in HSE06 is 5.16 eV, and without phonons nothing is absorbed between the two.", "The transition across r²SCAN+rVV10's least direct gap, at Γ, is weak: its Kane energy 2|p|²/m is 0.07 eV, as a mean over polarisations (0.20 along a, 0.00 along b and 0.00 along c). The first transition at that point whose mean Kane energy is 1 eV or more lies 1.94 eV higher.", "Some polarisation reaches 1 per μm at 5.19 eV, but from 6.15 to 6.45 eV none does, and only at 6.55 eV do they all. By axis, it is first reached at 5.19 eV along a, 5.58 eV along b and 6.45 eV along c. In between, the strongest absorption falls back to 0.00 per μm, at 6.29 eV.", "Up to 12 eV, the mean ε₂, smoothed by 0.1 eV, has peaks of 3.3 at 7.6 eV and 1.1 at 9.4 eV.", "Spin–orbit coupling, which is left out, narrows the least direct gap by 0.22 eV, and may move the onsets by as much.", "A weaker band lies below the main absorption, and the onset at 1 per μm may be either's.", "The remaining notes are on the crystal's structure and ground state.", "The crystal's relaxation moved far from the starting structure.", "Its volume ends 8% smaller and its cell's b ends 11% shorter than in the measured structure from which it began. The calculation leaves out thermal and zero-point expansion.", "The ground state's band edges weren't searched for again with spin–orbit coupling, so its gap with that may be too wide."]}, "run_times": {"this_property": ["HSE06 single point with band energies (42 atoms, 8 k-points, bands at 6 k-points): 25 s on 32 vCPUs (AMD EPYC).", "r²SCAN+rVV10 single point with independent-particle optics (42 atoms, 30 k-points, 304 bands, k·p interpolation between the k-points): 60 s on 16 vCPUs (AMD EPYC).", "r²SCAN+rVV10 single point with independent-particle optics (42 atoms, 30 k-points, 1 k-point for the optics, 76 empty bands): 46 s on 16 vCPUs (AMD EPYC).", "Together these used 42 vCPU-minutes."]}}